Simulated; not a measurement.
{"formula": "TiCu", "space_group": "P4/nmm", "property": "lattice thermal conductivity", "of": {"temperature_K": 600}, "method": {"name": "the phonons' Boltzmann equation with three-phonon, four-phonon and isotope scattering but none by electrons, and wave-like tunnelling between branches, on forces from r²SCAN", "program": "The DFT code, phono3py 4.13 and FourPhonon 1.3, with our own scripts for the force constants", "known_error": "In our test on six metals, against the lattice's part in published calculations that have the electrons' scattering, three came within 15% and three were about 2 to 4 times too high, and four carbides and nitrides that we checked for their high values were 4 to 9 times too high."}, "notes": ["The conductivity is a mean over directions, for the perfect lattice as it is at 0 K, whether or not that survives to this temperature.", "The force constants were fitted to the forces in 96 randomly displaced supercells, without the long-range forces of Born charges, which need a gap.", "In r²SCAN the crystal has no gap, or one of under 0.1 eV. Heat that electrons carry, which is most of a good metal's, is left out, and so is their scattering of phonons. In our test, InAs, InSb and black phosphorus, whose calculated gaps are under 0.1 eV, came within 13% of their measured conductivities. Cu, TiC and θ-TaN came within 15% of the lattice's part in published calculations that have that scattering, but W was 4 times as high. Al was about 2 to 3.5 times as high as published even without it.", "The strongest bonds set the cubic forces' share, which says little of a loosely held atom.", "The carriers' medians are weighted by the heat that each mode carries, and that of the free path needn't be the product of the other two. These medians follow whichever modes still carry the heat, so more scattering can raise them.", "Branches are counted from the lowest at each wavevector.", "The phonons' mesh has 3,971 wavevectors, and a listed mode's share of the heat is that of all its equivalent wavevectors together. The modes nearest Γ also stand for the longer waves that the mesh misses, so their shares, and those of the lowest frequencies, depend on the mesh. The four-phonon rates are sampled at random, so the lifetime and share of a mode that is scattered mostly that way can be far off.", "Tunnelling between branches is in the conductivity, and is left out of the shares of the heat and of the medians. Tunnelling isn't calculated again for any figure in grains, with one isotope or without four-phonon scattering.", "The grains' walls are taken to scatter every phonon.", "The heat capacity and the diffusivity too are the vibrations' alone.", "The supercells' electrons are smeared by 0.2 eV, which weakens any anomaly that comes from the Fermi surface.", "Wavevectors q are in the reciprocal axes of the conventional cell."], "caution": "The crystal's structure or ground state is in some doubt; see the notes after the results.", "values": {"conductivity_W_per_m_K": 5.2, "conductivity_by_axis_W_per_m_K": {"a": 5.3, "b": 5.3, "c": 5.0}, "isotopically_pure_conductivity_W_per_m_K": 5.2, "conductivity_in_100_nm_grains_W_per_m_K": 4.3, "lattice_thermal_diffusivity_mm2_per_s": 1.8, "isochoric_heat_capacity_MJ_per_m3_K": 2.88, "heat_carriers": {"median_free_path_nm": 7.5, "median_speed_km_per_s": 2.7, "median_lifetime_ps": 2.6, "percent_of_heat_capacity_that_carries_half_the_heat": 3.5}, "frequency_below_which_heat_is_carried_cm-1": {"50%": 93, "90%": 209}, "percent_of_heat_by_frequency_cm-1": {"0 to 25": 5, "25 to 50": 18, "50 to 75": 15, "75 to 100": 16, "100 to 125": 13, "125 to 150": 11, "150 to 175": 9, "175 to 200": 2, "200 to 225": 3, "225 to 250": 4, "over 250": 4}, "percent_of_heat_by_branch": {"1": 24, "2": 19, "3": 28, "4": 9, "5": 6, "6": 3, "7 to 12": 12}, "modes_that_carry_the_most_heat": [{"branch": 3, "at": "q = (1/19, 0, 0)", "equivalent_wavevectors": 4, "frequency_cm-1": 31, "speed_km_per_s": 5.3, "lifetime_ps": 52, "percent_of_heat": 4.1}, {"branch": 3, "at": "q = (0, 0, 1/11)", "equivalent_wavevectors": 2, "frequency_cm-1": 29, "speed_km_per_s": 5.5, "lifetime_ps": 74, "percent_of_heat": 2.8}, {"branch": 3, "at": "q = (1/19, 0, 1/11)", "equivalent_wavevectors": 8, "frequency_cm-1": 46, "speed_km_per_s": 6.0, "lifetime_ps": 10, "percent_of_heat": 1.7}, {"branch": 1, "at": "q = (1/19, 0, 1/11)", "equivalent_wavevectors": 8, "frequency_cm-1": 19, "speed_km_per_s": 2.5, "lifetime_ps": 56, "percent_of_heat": 1.6}, {"branch": 3, "at": "q = (1/19, 1/19, 1/11)", "equivalent_wavevectors": 8, "frequency_cm-1": 60, "speed_km_per_s": 6.1, "lifetime_ps": 6.4, "percent_of_heat": 1.0}, {"branch": 3, "at": "q = (2/19, 1/19, 1/11)", "equivalent_wavevectors": 16, "frequency_cm-1": 82, "speed_km_per_s": 5.6, "lifetime_ps": 4.2, "percent_of_heat": 0.9}, {"branch": 2, "at": "q = (1/19, 0, 0)", "equivalent_wavevectors": 4, "frequency_cm-1": 22, "speed_km_per_s": 3.9, "lifetime_ps": 21, "percent_of_heat": 0.9}, {"branch": 3, "at": "q = (1/19, 0, 2/11)", "equivalent_wavevectors": 8, "frequency_cm-1": 69, "speed_km_per_s": 5.7, "lifetime_ps": 7.0, "percent_of_heat": 0.8}], "heat_capacity_weighted_anharmonic_linewidth_percent_of_frequency": 2.5, "cubic_forces_at_classical_thermal_displacements_percent_of_harmonic": 19, "four_phonon_percent_of_heat_carrying_phonons_scattering": 16, "tunnelling_percent_of_conductivity": 4}, "structure": {"origin_choice": 2, "cell": {"a": 3.1, "c": 5.868}, "sites": [["Ti", "2c", 0.25, 0.25, 0.1459], ["Cu", "2c", 0.25, 0.25, 0.6092]], "relaxed_in": "r²SCAN", "starting_structure": "a measured one from the Crystallography Open Database"}, "ground_state": {"method": "r²SCAN", "program": "dft", "energy_above_hull_meV_per_atom": 0, "magnetic_order": "none"}, "notes_on_the_results": {"notes": ["The conductivity would be 21% higher without four-phonon scattering, and unchanged in the relaxation-time approximation.", "Our own correction for the longest sound waves, which phono3py's mesh samples poorly, gives 7% of the conductivity.", "A separate calculation of its harmonic spectrum, by frozen waves, found no imaginary mode at its own wavevectors.", "The remaining notes are on the crystal's structure and ground state.", "Learned potentials relaxed some other structures of this formula and put them higher, and DFT didn't calculate them, so one may still be lower."]}, "run_times": {"this_property": ["Drawing of randomly displaced supercells: 1 s on 4 vCPUs (Intel Xeon).", "r²SCAN single point, 88 runs: from 13 s (20 atoms, 4×4×4 k-mesh) to 2.4 min (32 atoms, 100 k-points) on 16 vCPUs, summing to 59 min.", "r²SCAN single point, 12 runs (16 atoms): from 37 s to 66 s (both of those: 4×4×4 k-mesh) on 4 vCPUs, summing to 9.2 min.", "phono3py and FourPhonon, phonon Boltzmann transport with three-phonon scattering and randomly sampled four-phonon processes, after a fit of force constants to given forces (4 atoms, 3,971 three-phonon q-points): 4.8 min on 16 vCPUs (Intel Xeon).", "Together these used 18 vCPU-hours."]}}